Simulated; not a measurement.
{"formula": "PbTiO3", "space_group": "P4mm", "property": "core-level shift in X-ray photoemission", "of": {"line": "Ti 2p", "reference": "titanium, in space group 194"}, "method": {"name": "r²SCAN without spin–orbit coupling, with a core electron taken out of one atom in a supercell of 40 atoms, and the valence electrons relaxed (ΔSCF). Our own script subtracts the reference crystal's result", "program": "VASP 6.6.1, with our DFT code and pydefect 0.10.1 for a charged supercell's images", "known_error": "In our tests on 16 lines of oxides with a gap, 11 shifts were 0.4 to 1.5 eV above the measured ones, by 1.1 on average, and the others, which were Ti's and those of the narrow-gap Bi₂O₂Se, were up to 0.8 below them."}, "notes": ["The hole leaves the supercell charged. The screening part includes a correction of +0.43 eV for its periodic images, with the electrons' permittivity of 5.7 to 6.0 that our DFT code gives in r²SCAN.", "Counted from the valence band's top, as the known error's measurements of such crystals are too, a shift tells as much of that top as of the atom's charge. Counted from the Fermi level, as most spectra are, the line would lie higher by up to that top's real distance from the conduction band. The top is r²SCAN's, whose error differs between kinds of state, so a small shift between two crystals with unlike tops may be the functional's.", "A positive shift is a higher binding energy than the reference's. The initial-state part is from the level's depth in the ground state, and the screening part is positive where the hole is screened less well than in the reference. Satellites, vibrations and surfaces are left out.", "The level's depth is from the crystal's own cell, and the screening part from two runs of the supercell with the same settings, with the hole and without. There the hole's atom is a species of its own, and the others may have softer PAW files.", "The reference was calculated at its measured structure.", "The remaining notes are on the crystal's structure and ground state.", "The gap in r²SCAN is typically 20 to 30% too narrow, by our tests."], "caution": "The crystal's structure or ground state is in some doubt; see the notes after the results.", "values": {"binding_energy_from_the_valence_band_top_eV": 455.76, "binding_energy_shift_eV": 1.96, "initial_state_part_eV": 0.16, "screening_part_eV": 1.8, "counted_from": "the valence band's top", "reference_counted_from": "the Fermi level"}, "structure": {"cell": {"a": 3.842, "c": 4.486}, "sites": [["Pb", "1a", 0, 0, 0], ["Ti", "1b", 0.5, 0.5, 0.4515], ["O", "1b", 0.5, 0.5, 0.8397], ["O", "2c", 0.5, 0, 0.3486]], "relaxed_in": "r²SCAN", "starting_structure": "a measured one from the Crystallography Open Database"}, "ground_state": {"method": "r²SCAN", "program": "our DFT code", "energy_above_hull_meV_per_atom": 0, "magnetic_order": "none"}, "notes_on_the_results": {"notes": ["The remaining notes are on the crystal's structure and ground state.", "Its cell's c ends 8% longer than in the measured structure from which it began, which is beyond the usual error."]}, "run_times": {"this_property": ["Our DFT code, r²SCAN DFPT permittivity and Born charges with their ground state (5 atoms, 256 k-points, 256-point k-mesh for the density and further k-points of its own for the field's response): 9 s on 4 vCPUs (AMD EPYC).", "pydefect, image-charge correction: 2 s on 4 vCPUs (AMD EPYC).", "Its runs, timed or not, include those on its reference."]}}